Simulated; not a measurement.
{"pair": "Te–Os", "atomic_numbers": [52, 76], "series": ["Short-range repulsion between Te and another atom", "Short-range repulsion between Os and another atom"], "about": "The energy of two neutral atoms as they're pushed together, over that of the separate atoms in the same method. It sets how an ion scatters and slows in plasma etching, sputtering and implantation. Each value is that of the lowest electronic state found with the nuclei at rest. A real collision can be too fast to stay in that state, and can eject electrons, and in a solid the neighbours change the last few eV.", "method": "All-electron calculations in PySCF, spin-unrestricted, with scalar relativity (spin-free X2C), Gaussian nuclei, density fitting and no spin–orbit coupling. The basis is Dyall's uncontracted all-electron triple-zeta one, to which we added even-tempered diffuse functions, and d and f functions in its gaps. It has no counterpoise correction. Of the functionals, r²SCAN is the main one, and only ωB97M-V has a term for dispersion.", "search": "At each distance r²SCAN searched the spins and the numbers of filled σ, π, δ and φ orbitals, in the like double-zeta basis, with real orbitals and the symmetry C2v. It moved one electron at a time, tried the neighbouring distances' configurations and orbitals, and tried opposite spins on the two atoms. The other methods ranked up to twelve of its configurations within 2 eV of its lowest, in that basis. Its own lowest few and each of theirs were then run in the triple-zeta basis, where each method gives its lowest. They all start from r²SCAN's orbitals, so they can miss a state that it puts higher or lacks, as where Hartree–Fock would part the two spins further, or slide into another of the same symmetry. No solution's stability was tested, so one may be a saddle point, and too high. For each free atom, up to eight within 2 eV were run in every method. A d-block atom was also run from every high-spin filling of its s and d orbitals, and of their hybrids. Under about 100 eV, Hartree–Fock then made a like search of its own for the pair, and gives the lower of its two results. MP2 and CCSD(T) weren't run on that search's states.", "correlated_methods": "CCSD(T) is unrestricted MP2 in the triple-zeta basis, plus the difference between CCSD(T) and MP2 in the double-zeta one, without its highest empty orbitals. For the pair it's the lowest over the configurations that are lowest in r²SCAN, ωB97M-V or MP2. A run with an amplitude over 0.6 has broken down, and isn't counted, for the pair or for an atom. CCSD(T) also needs the same Hartree–Fock determinant in both bases. So under 100 eV it isn't given where a jump in the difference between their MP2 correlation energies suggests otherwise, as at about 0.2% of points. MP2 and CCSD(T) correlate the outer 44 of the 128 electrons, and are given only at distances where a gap still lies between those and the rest. In MP2 tests of four heavy pairs that freeze shallow shells, that raised the repulsion by up to 4% at 20 to 110 eV, and by up to 16% at a few eV.", "formulas": "ZBL, Kr–C and Molière aren't calculations of this pair. They're the general screened Coulomb formulas that simulators of sputtering and implantation use, with the last two on Firsov's screening length, as in SDTrimSP's manual (Mutzke et al., report IPP 2019-02).", "numerical_checks": "A sample of 89 pairs was searched again, about twice as widely. Atoms with open d shells are the hardest to search, and there is one such atom in 39 of those pairs, and two in 14. Of the sample's 1845 distances, the second search was over 0.05 eV lower at 5 (at worst by 0.08 eV, for Mg–La at 2.2 Å, or 4% of its energy of 2.11 eV), and the first at 4 (at worst by 0.12 eV, for Br–Zr at 2 Å, or 7.1% of its energy of -1.67 eV). At 24 test geometries of 12 pairs, a much finer grid, exact integrals on the same density, and dropping fewer nearly dependent functions each moved r²SCAN's repulsion by at most 0.004 eV, and at most 0.7%.", "lab_check": "This sort of pair hasn't been checked against measurements, which we have only for pairs of noble gases. Pairs of noble gases missed our check against 26 curves of 14 pairs, which were fitted to the scattering of fast beams between 1954 and 1974, and mostly come from one review (Leonas, Sov. Phys. Usp. 15, 266 (1973)). At the middles of those curves, from 0.4 to 78 eV, r²SCAN's closest approach is off by a mean 5.4% (the mark was 5%, the signed mean is +3.7% and the worst 13%), CCSD(T)'s by 5.4% and the ZBL formula's by 9.7%. In its changes between pairs, of a mean 0.61 Å, r²SCAN is off by 21% (the mark was a third), with the right sign in 219 of the 222 over 0.1 Å.", "doubts": ["All the methods lack spin–orbit coupling, which is strong in Os. In rough tests of six pairs with W, Pt, Pb or Bi (smeared r²SCAN without spin, in the double-zeta basis), it raised the repulsion by 8 to 48% at 2 to 5 eV, and moved it by up to 5% near 35 eV, and by at most 0.6% over 200 eV. So the last few eV are probably too low, and the free atom's spin needn't be the real one's."], "free_atoms_in_r²SCAN": {"Te": {"spin": 2, "highest_filled_level_eV": -5.5}, "Os": {"spin": 4, "highest_filled_level_eV": -5.02}}, "energies_eV": [{"distance_Å": 0.4, "r²SCAN": 8516.8, "LDA": 8494.5, "PBE0": 8511.2, "ωB97M-V": 8516.1, "Hartree–Fock": 8526.8, "ZBL": 9446.2, "Kr–C": 8204.5, "Molière": 9958.3}, {"distance_Å": 0.45, "r²SCAN": 5911.3, "LDA": 5893.0, "PBE0": 5907.6, "ωB97M-V": 5911.9, "Hartree–Fock": 5921.6, "ZBL": 6650.1, "Kr–C": 5701.2, "Molière": 7188.3}, {"distance_Å": 0.5, "r²SCAN": 4242.8, "LDA": 4227.8, "PBE0": 4240.3, "ωB97M-V": 4243.8, "Hartree–Fock": 4252.9, "ZBL": 4789.5, "Kr–C": 4052.1, "Molière": 5266.8}, {"distance_Å": 0.6, "r²SCAN": 2344.4, "LDA": 2332.7, "PBE0": 2343.3, "ωB97M-V": 2346.2, "Hartree–Fock": 2356.7, "ZBL": 2619.0, "Kr–C": 2158.8, "Molière": 2918.8}, {"distance_Å": 0.7, "r²SCAN": 1347.9, "LDA": 1338.3, "PBE0": 1347.2, "ωB97M-V": 1349.5, "Hartree–Fock": 1359.5, "ZBL": 1509.9, "Kr–C": 1212.8, "Molière": 1666.8}, {"distance_Å": 0.8, "r²SCAN": 797.7, "LDA": 790.2, "PBE0": 797.4, "ωB97M-V": 799.2, "Hartree–Fock": 807.8, "ZBL": 905.6, "Kr–C": 707.4, "Molière": 972.2}, {"distance_Å": 0.9, "r²SCAN": 491.8, "LDA": 485.6, "PBE0": 491.7, "ωB97M-V": 493.0, "Hartree–Fock": 500.5, "ZBL": 560.7, "Kr–C": 423.8, "Molière": 576.1}, {"distance_Å": 1.0, "r²SCAN": 312.2, "LDA": 306.9, "PBE0": 312.2, "ωB97M-V": 313.3, "Hartree–Fock": 320.1, "MP2": 311.2, "CCSD(T)": 313.7, "ZBL": 356.7, "Kr–C": 258.9, "Molière": 345.7}, {"distance_Å": 1.1, "r²SCAN": 200.8, "LDA": 196.2, "PBE0": 200.8, "ωB97M-V": 201.8, "Hartree–Fock": 208.2, "MP2": 199.6, "CCSD(T)": 202.0, "ZBL": 232.3, "Kr–C": 160.5, "Molière": 209.5}, {"distance_Å": 1.2, "r²SCAN": 130.0, "LDA": 126.1, "PBE0": 130.1, "ωB97M-V": 131.0, "Hartree–Fock": 136.8, "MP2": 128.7, "CCSD(T)": 131.0, "ZBL": 154.5, "Kr–C": 100.6, "Molière": 128.1}, {"distance_Å": 1.3, "r²SCAN": 84.62, "LDA": 81.07, "PBE0": 84.78, "ωB97M-V": 85.69, "Hartree–Fock": 91.17, "MP2": 83.05, "CCSD(T)": 85.3, "ZBL": 104.8, "Kr–C": 63.58, "Molière": 78.81}, {"distance_Å": 1.4, "r²SCAN": 54.08, "LDA": 50.62, "PBE0": 54.16, "ωB97M-V": 54.98, "Hartree–Fock": 60.65, "MP2": 52.05, "CCSD(T)": 54.29, "ZBL": 72.3, "Kr–C": 40.48, "Molière": 48.79}, {"distance_Å": 1.5, "r²SCAN": 33.59, "LDA": 30.48, "PBE0": 33.69, "ωB97M-V": 34.41, "Hartree–Fock": 39.68, "MP2": 31.66, "CCSD(T)": 33.7, "ZBL": 50.69, "Kr–C": 25.92, "Molière": 30.36}, {"distance_Å": 1.6, "r²SCAN": 20.19, "LDA": 17.34, "PBE0": 20.29, "ωB97M-V": 20.94, "Hartree–Fock": 25.75, "MP2": 18.38, "CCSD(T)": 20.23, "ZBL": 36.03, "Kr–C": 16.68, "Molière": 18.98}, {"distance_Å": 1.8, "r²SCAN": 5.708, "LDA": 3.361, "PBE0": 5.918, "ωB97M-V": 6.452, "Hartree–Fock": 9.811, "MP2": 4.336, "CCSD(T)": 5.814, "ZBL": 18.87, "Kr–C": 6.99, "Molière": 7.498}, {"distance_Å": 2.0, "r²SCAN": -0.473, "LDA": -2.2, "PBE0": -0.27, "ωB97M-V": 0.157, "Hartree–Fock": 2.833, "MP2": -0.696, "CCSD(T)": -0.029, "ZBL": 10.27, "Kr–C": 2.967, "Molière": 3.0}, {"distance_Å": 2.2, "r²SCAN": -2.867, "LDA": -4.267, "PBE0": -2.709, "ωB97M-V": -2.28, "Hartree–Fock": 0.128, "MP2": -2.789, "CCSD(T)": -2.456, "ZBL": 5.753, "Kr–C": 1.272, "Molière": 1.212}], "closest_approach": {"about": "The turning point of a head-on collision with that energy in the centre-of-mass frame, by interpolating each method's energies.", "values": [{"energy_eV": 1, "distance_Å": {"r²SCAN": 1.932, "LDA": 1.864, "PBE0": 1.941, "ωB97M-V": 1.959, "Hartree–Fock": 2.088, "MP2": 1.91, "CCSD(T)": 1.949, "ZBL": 2.844, "Kr–C": 2.257, "Molière": 2.243}, "formulas'_errors_in_%_of_r²SCAN's_distance": {"ZBL": 47.2, "Kr–C": 16.8, "Molière": 16.1}, "of_the_methods_but_Hartree–Fock": {"spread_in_%_of_r²SCAN's_distance": 4.9, "against_ZBL": "all stop the atoms closer together"}}, {"energy_eV": 3, "distance_Å": {"r²SCAN": 1.867, "LDA": 1.809, "PBE0": 1.873, "ωB97M-V": 1.887, "Hartree–Fock": 1.993, "MP2": 1.837, "CCSD(T)": 1.875, "ZBL": 2.434, "Kr–C": 1.997, "Molière": 2.0}, "formulas'_errors_in_%_of_r²SCAN's_distance": {"ZBL": 30.4, "Kr–C": 7.0, "Molière": 7.1}, "of_the_methods_but_Hartree–Fock": {"spread_in_%_of_r²SCAN's_distance": 4.2, "against_ZBL": "all stop the atoms closer together"}}, {"energy_eV": 10, "distance_Å": {"r²SCAN": 1.721, "LDA": 1.683, "PBE0": 1.724, "ωB97M-V": 1.733, "Hartree–Fock": 1.796, "MP2": 1.695, "CCSD(T)": 1.721, "ZBL": 2.009, "Kr–C": 1.717, "Molière": 1.738}, "formulas'_errors_in_%_of_r²SCAN's_distance": {"ZBL": 16.7, "Kr–C": -0.2, "Molière": 1.0}, "of_the_methods_but_Hartree–Fock": {"spread_in_%_of_r²SCAN's_distance": 3.0, "against_ZBL": "all stop the atoms closer together"}}, {"energy_eV": 30, "distance_Å": {"r²SCAN": 1.523, "LDA": 1.503, "PBE0": 1.524, "ωB97M-V": 1.528, "Hartree–Fock": 1.566, "MP2": 1.51, "CCSD(T)": 1.524, "ZBL": 1.655, "Kr–C": 1.467, "Molière": 1.503}, "formulas'_errors_in_%_of_r²SCAN's_distance": {"ZBL": 8.7, "Kr–C": -3.7, "Molière": -1.3}, "of_the_methods_but_Hartree–Fock": {"spread_in_%_of_r²SCAN's_distance": 1.7, "against_ZBL": "all stop the atoms closer together"}}, {"energy_eV": 100, "distance_Å": {"r²SCAN": 1.261, "LDA": 1.253, "PBE0": 1.262, "ωB97M-V": 1.264, "Hartree–Fock": 1.277, "MP2": 1.258, "CCSD(T)": 1.263, "ZBL": 1.312, "Kr–C": 1.201, "Molière": 1.251}, "formulas'_errors_in_%_of_r²SCAN's_distance": {"ZBL": 4.0, "Kr–C": -4.8, "Molière": -0.8}, "of_the_methods_but_Hartree–Fock": {"spread_in_%_of_r²SCAN's_distance": 0.9, "against_ZBL": "all stop the atoms closer together"}}, {"energy_eV": 300, "distance_Å": {"r²SCAN": 1.009, "LDA": 1.005, "PBE0": 1.009, "ωB97M-V": 1.01, "Hartree–Fock": 1.015, "MP2": 1.008, "CCSD(T)": 1.01, "ZBL": 1.04, "Kr–C": 0.97, "Molière": 1.028}, "formulas'_errors_in_%_of_r²SCAN's_distance": {"ZBL": 3.0, "Kr–C": -3.9, "Molière": 1.9}, "of_the_methods_but_Hartree–Fock": {"spread_in_%_of_r²SCAN's_distance": 0.5, "against_ZBL": "all stop the atoms closer together"}}, {"energy_eV": 1000, "distance_Å": {"r²SCAN": 0.756, "LDA": 0.754, "PBE0": 0.756, "ωB97M-V": 0.756, "Hartree–Fock": 0.758, "ZBL": 0.78, "Kr–C": 0.735, "Molière": 0.795}, "formulas'_errors_in_%_of_r²SCAN's_distance": {"ZBL": 3.2, "Kr–C": -2.8, "Molière": 5.1}, "of_the_methods_but_Hartree–Fock": {"spread_in_%_of_r²SCAN's_distance": 0.3, "against_ZBL": "all stop the atoms closer together"}}, {"energy_eV": 3000, "distance_Å": {"r²SCAN": 0.557, "LDA": 0.556, "PBE0": 0.557, "ωB97M-V": 0.557, "Hartree–Fock": 0.558, "ZBL": 0.577, "Kr–C": 0.546, "Molière": 0.595}, "formulas'_errors_in_%_of_r²SCAN's_distance": {"ZBL": 3.5, "Kr–C": -1.9, "Molière": 6.8}, "of_the_methods_but_Hartree–Fock": {"spread_in_%_of_r²SCAN's_distance": 0.1, "against_ZBL": "all stop the atoms closer together"}}]}, "momentum_transfer_cross_section": {"about": "The classical scattering integral of 1 − cos θ over the impact area, at that energy in the centre-of-mass frame, by our own quadrature. A calculated curve counts only where it's positive, so the pair's attraction is left out. The nuclear stopping is the energy that the moving atom loses to one at rest, integrated over the impact area, and so is that area times half its loss in a head-on collision. It's for the elements' mean masses, and leaves out electronic stopping.", "values": [{"energy_eV": 100, "area_Å²": {"r²SCAN": 5.69, "LDA": 5.6, "PBE0": 5.69, "ωB97M-V": 5.71, "Hartree–Fock": 5.87, "MP2": 5.64, "CCSD(T)": 5.7, "ZBL": 6.2, "Kr–C": 5.1, "Molière": 5.47}, "formulas'_errors_in_%_of_r²SCAN's_area": {"ZBL": 9.0, "Kr–C": -10.3, "Molière": -3.9}, "nuclear_stopping": {"Te on Os": {"energy_in_the_laboratory_eV": 167, "eV_Å²": {"r²SCAN": 457.0, "ZBL": 498.0}}, "Os on Te": {"energy_in_the_laboratory_eV": 249, "eV_Å²": {"r²SCAN": 681.0, "ZBL": 742.0}}}}, {"energy_eV": 300, "area_Å²": {"r²SCAN": 3.75, "LDA": 3.72, "PBE0": 3.75, "ωB97M-V": 3.76, "Hartree–Fock": 3.8, "MP2": 3.75, "CCSD(T)": 3.76, "ZBL": 3.96, "Kr–C": 3.41, "Molière": 3.78}, "formulas'_errors_in_%_of_r²SCAN's_area": {"ZBL": 5.4, "Kr–C": -9.2, "Molière": 0.7}, "nuclear_stopping": {"Te on Os": {"energy_in_the_laboratory_eV": 501, "eV_Å²": {"r²SCAN": 904.0, "ZBL": 953.0}}, "Os on Te": {"energy_in_the_laboratory_eV": 747, "eV_Å²": {"r²SCAN": 1350.0, "ZBL": 1420.0}}}}, {"energy_eV": 1000, "area_Å²": {"r²SCAN": 2.16, "LDA": 2.15, "PBE0": 2.16, "ωB97M-V": 2.16, "Hartree–Fock": 2.17, "ZBL": 2.29, "Kr–C": 2.03, "Molière": 2.34}, "formulas'_errors_in_%_of_r²SCAN's_area": {"ZBL": 5.8, "Kr–C": -6.3, "Molière": 8.1}, "nuclear_stopping": {"Te on Os": {"energy_in_the_laboratory_eV": 1671, "eV_Å²": {"r²SCAN": 1740.0, "ZBL": 1840.0}}, "Os on Te": {"energy_in_the_laboratory_eV": 2491, "eV_Å²": {"r²SCAN": 2590.0, "ZBL": 2740.0}}}}, {"energy_eV": 3000, "area_Å²": {"r²SCAN": 1.22, "LDA": 1.21, "PBE0": 1.22, "ωB97M-V": 1.22, "Hartree–Fock": 1.22, "ZBL": 1.29, "Kr–C": 1.16, "Molière": 1.37}, "formulas'_errors_in_%_of_r²SCAN's_area": {"ZBL": 6.3, "Kr–C": -4.8, "Molière": 12.7}, "nuclear_stopping": {"Te on Os": {"energy_in_the_laboratory_eV": 5012, "eV_Å²": {"r²SCAN": 2930.0, "ZBL": 3120.0}}, "Os on Te": {"energy_in_the_laboratory_eV": 7472, "eV_Å²": {"r²SCAN": 4370.0, "ZBL": 4650.0}}}}]}, "electronic_states": {"about": "In r²SCAN. The screening is the energy as a share of the bare nuclei's repulsion. The spin is the excess of electrons with one spin over those with the other, or 2S. Where S² is well over S(S + 1), the determinant mixes several spin states, and its spin needn't be the true ground state's. Other methods' spins are given where their lowest configuration's differs. A dipole is positive if the second atom's end is. The next configuration's energy is over the lowest's, and is given only where one that was run lies within 1 eV. It has to differ in its numbers of σ, π, δ or φ electrons, or of doubly filled orbitals.", "values": [{"distance_Å": 0.4, "screening": 0.0599, "electrons": "44 σ, 52 π, 24 δ, 8 φ", "spin": 0, "S²": 0.0, "highest_filled_level_eV": -5.64, "dipole_D": 1.58, "starts_tried": 7}, {"distance_Å": 0.45, "screening": 0.0467, "electrons": "44 σ, 52 π, 24 δ, 8 φ", "spin": 0, "S²": 0.0, "highest_filled_level_eV": -5.22, "dipole_D": 2.45, "spin_in_other_methods": {"Hartree–Fock": 2}, "next_configuration_eV": 0.22, "starts_tried": 16}, {"distance_Å": 0.5, "screening": 0.0373, "electrons": "45 σ, 52 π, 24 δ, 7 φ", "spin": 2, "S²": 2.0, "highest_filled_level_eV": -4.87, "dipole_D": 3.47, "next_configuration_eV": 0.43, "starts_tried": 16}, {"distance_Å": 0.6, "screening": 0.0247, "electrons": "46 σ, 52 π, 24 δ, 6 φ", "spin": 0, "S²": 1.0, "highest_filled_level_eV": -2.55, "dipole_D": -0.26, "spin_in_other_methods": {"LDA": 2, "PBE0": 2, "ωB97M-V": 2, "Hartree–Fock": 2}, "next_configuration_eV": 0.77, "starts_tried": 22}, {"distance_Å": 0.7, "screening": 0.0166, "electrons": "46 σ, 54 π, 24 δ, 4 φ", "spin": 2, "S²": 2.01, "highest_filled_level_eV": -3.32, "dipole_D": -4.18, "next_configuration_eV": 0.92, "starts_tried": 18}, {"distance_Å": 0.8, "screening": 0.0112, "electrons": "46 σ, 54 π, 24 δ, 4 φ", "spin": 2, "S²": 2.01, "highest_filled_level_eV": -4.07, "dipole_D": -3.86, "next_configuration_eV": 0.96, "starts_tried": 14}, {"distance_Å": 0.9, "screening": 0.00778, "electrons": "46 σ, 54 π, 24 δ, 4 φ", "spin": 2, "S²": 2.01, "highest_filled_level_eV": -4.9, "dipole_D": -3.36, "starts_tried": 10}, {"distance_Å": 1.0, "screening": 0.00549, "electrons": "46 σ, 54 π, 24 δ, 4 φ", "spin": 2, "S²": 2.01, "highest_filled_level_eV": -5.19, "dipole_D": -2.51, "next_configuration_eV": 0.93, "starts_tried": 10}, {"distance_Å": 1.1, "screening": 0.00388, "electrons": "46 σ, 54 π, 24 δ, 4 φ", "spin": 2, "S²": 2.01, "highest_filled_level_eV": -5.0, "dipole_D": -1.67, "next_configuration_eV": 0.86, "starts_tried": 12}, {"distance_Å": 1.2, "screening": 0.00274, "electrons": "46 σ, 54 π, 24 δ, 4 φ", "spin": 2, "S²": 2.02, "highest_filled_level_eV": -4.74, "dipole_D": -1.15, "next_configuration_eV": 0.83, "starts_tried": 36}, {"distance_Å": 1.3, "screening": 0.00193, "electrons": "47 σ, 53 π, 24 δ, 4 φ", "spin": 2, "S²": 2.01, "highest_filled_level_eV": -4.25, "dipole_D": -1.74, "next_configuration_eV": 0.37, "starts_tried": 44}, {"distance_Å": 1.4, "screening": 0.00133, "electrons": "48 σ, 52 π, 24 δ, 4 φ", "spin": 0, "S²": 0.0, "highest_filled_level_eV": -4.56, "dipole_D": -1.0, "next_configuration_eV": 0.6, "starts_tried": 30}, {"distance_Å": 1.5, "screening": 0.000885, "electrons": "48 σ, 52 π, 24 δ, 4 φ", "spin": 0, "S²": 0.0, "highest_filled_level_eV": -4.93, "dipole_D": -0.68, "starts_tried": 32}, {"distance_Å": 1.6, "screening": 0.000568, "electrons": "48 σ, 52 π, 24 δ, 4 φ", "spin": 0, "S²": 0.0, "highest_filled_level_eV": -4.46, "dipole_D": -0.54, "spin_in_other_methods": {"Hartree–Fock": 2}, "next_configuration_eV": 0.6, "starts_tried": 32}, {"distance_Å": 1.8, "screening": 0.000181, "electrons": "48 σ, 53 π, 23 δ, 4 φ", "spin": 2, "S²": 2.02, "highest_filled_level_eV": -4.45, "dipole_D": 0.3, "spin_in_other_methods": {"LDA": 0, "Hartree–Fock": 4, "MP2": 0, "CCSD(T)": 0}, "next_configuration_eV": 0.11, "starts_tried": 37}, {"distance_Å": 2.0, "screening": -1.66e-05, "electrons": "48 σ, 53 π, 23 δ, 4 φ", "spin": 2, "S²": 2.04, "highest_filled_level_eV": -4.74, "dipole_D": 0.48, "spin_in_other_methods": {"PBE0": 4, "ωB97M-V": 4, "Hartree–Fock": 4, "MP2": 4, "CCSD(T)": 4}, "next_configuration_eV": 0.11, "starts_tried": 42}, {"distance_Å": 2.2, "screening": -0.000111, "electrons": "48 σ, 54 π, 22 δ, 4 φ", "spin": 4, "S²": 6.04, "highest_filled_level_eV": -5.11, "dipole_D": 1.78, "next_configuration_eV": 0.22, "starts_tried": 50}]}, "convergence_with_the_basis": [{"distance_Å": 0.6, "r²SCAN_eV": {"double_zeta": 2378.2, "triple_zeta": 2344.4, "quadruple_zeta": 2334.8}, "triple_over_quadruple_in_%": 0.4}, {"distance_Å": 1.0, "r²SCAN_eV": {"double_zeta": 318.3, "triple_zeta": 312.2, "quadruple_zeta": 310.2}, "triple_over_quadruple_in_%": 0.7}, {"distance_Å": 1.5, "r²SCAN_eV": {"double_zeta": 34.25, "triple_zeta": 33.59, "quadruple_zeta": 33.32}, "triple_over_quadruple_in_%": 0.8}, {"distance_Å": 1.8, "r²SCAN_eV": {"double_zeta": 5.869, "triple_zeta": 5.708, "quadruple_zeta": 5.621}, "triple_over_quadruple_in_%": 1.5}], "against_VASP": {"about": "How close VASP's PAW files can come. These are other runs than those above: r²SCAN without spin and with Fermi smearing of 0.3 eV, for the pair and its atoms, so that both codes treat spin and occupations alike. The values are free energies. VASP had its PBE-made files, a cubic box of 11 Å and the stated cutoff. Its error is against PySCF with all electrons, and includes those of its frozen cores, its overlapping spheres, its cutoff and its box, and that of PySCF's basis. The box's reached 3.5% in tests with Cs, at 3 eV. VASP's error is given as a percentage only where the all-electron repulsion is over 3 eV. A null is a run that didn't converge or finish, as VASP's may not where its spheres overlap far.", "values": [{"distance_Å": 1.1, "all_electrons_eV": 199.0, "VASP_eV": {"Te and Os at 400 eV": 72.52, "Te and Os_pv at 400 eV": 78.12, "Te_sv_GW and Os_sv_GW at 900 eV": 222.6}, "error_in_%": {"Te and Os at 400 eV": -63.6, "Te and Os_pv at 400 eV": -60.7, "Te_sv_GW and Os_sv_GW at 900 eV": 11.9}}, {"distance_Å": 1.2, "all_electrons_eV": 128.2, "VASP_eV": {"Te and Os at 400 eV": 56.36, "Te and Os_pv at 400 eV": 60.45, "Te_sv_GW and Os_sv_GW at 900 eV": 139.7}, "error_in_%": {"Te and Os at 400 eV": -56.0, "Te and Os_pv at 400 eV": -52.8, "Te_sv_GW and Os_sv_GW at 900 eV": 9.0}}, {"distance_Å": 1.3, "all_electrons_eV": 82.7, "VASP_eV": {"Te and Os at 400 eV": 43.59, "Te and Os_pv at 400 eV": 47.02, "Te_sv_GW and Os_sv_GW at 900 eV": 87.71}, "error_in_%": {"Te and Os at 400 eV": -47.3, "Te and Os_pv at 400 eV": -43.1, "Te_sv_GW and Os_sv_GW at 900 eV": 6.1}}, {"distance_Å": 1.4, "all_electrons_eV": 52.19, "VASP_eV": {"Te and Os at 400 eV": 32.57, "Te and Os_pv at 400 eV": 35.3, "Te_sv_GW and Os_sv_GW at 900 eV": 54.34}, "error_in_%": {"Te and Os at 400 eV": -37.6, "Te and Os_pv at 400 eV": -32.4, "Te_sv_GW and Os_sv_GW at 900 eV": 4.1}}, {"distance_Å": 1.5, "all_electrons_eV": 31.76, "VASP_eV": {"Te and Os at 400 eV": 22.63, "Te and Os_pv at 400 eV": 24.66, "Te_sv_GW and Os_sv_GW at 900 eV": 32.68}, "error_in_%": {"Te and Os at 400 eV": -28.7, "Te and Os_pv at 400 eV": -22.3, "Te_sv_GW and Os_sv_GW at 900 eV": 2.9}}, {"distance_Å": 1.6, "all_electrons_eV": 18.26, "VASP_eV": {"Te and Os at 400 eV": 14.21, "Te and Os_pv at 400 eV": 15.64, "Te_sv_GW and Os_sv_GW at 900 eV": 18.65}, "error_in_%": {"Te and Os at 400 eV": -22.1, "Te and Os_pv at 400 eV": -14.3, "Te_sv_GW and Os_sv_GW at 900 eV": 2.2}}, {"distance_Å": 1.8, "all_electrons_eV": 3.618, "VASP_eV": {"Te and Os at 400 eV": 2.837, "Te and Os_pv at 400 eV": 3.382, "Te_sv_GW and Os_sv_GW at 900 eV": 3.654}, "error_in_%": {"Te and Os at 400 eV": -21.6, "Te and Os_pv at 400 eV": -6.5, "Te_sv_GW and Os_sv_GW at 900 eV": 1.0}}, {"distance_Å": 2.0, "all_electrons_eV": -2.363, "VASP_eV": {"Te and Os at 400 eV": -2.554, "Te and Os_pv at 400 eV": -2.421, "Te_sv_GW and Os_sv_GW at 900 eV": -2.399}}, {"distance_Å": 2.2, "all_electrons_eV": -4.394, "VASP_eV": {"Te and Os at 400 eV": -4.449, "Te and Os_pv at 400 eV": -4.427, "Te_sv_GW and Os_sv_GW at 900 eV": -4.419}}, {"distance_Å": 2.4, "all_electrons_eV": -4.655, "VASP_eV": {"Te and Os at 400 eV": -4.656, "Te and Os_pv at 400 eV": -4.655, "Te_sv_GW and Os_sv_GW at 900 eV": -4.661}}]}, "run_times": ["a free atom's levels in PySCF, in r²SCAN and then Hartree–Fock, to choose its frozen core, 2 runs (1 atoms): 5 to 20 s each on 16 vCPUs (AMD EPYC).", "all-electron runs of a free atom in PySCF: a search of its configurations in r²SCAN, and then LDA, PBE0, ωB97M-V, Hartree–Fock, MP2 and CCSD(T), 2 runs (1 atoms): 67 to 362 s each on 16 vCPUs (AMD EPYC).", "all-electron runs of the pair at each distance in PySCF: a search of its configurations in r²SCAN, and then LDA, PBE0, ωB97M-V, Hartree–Fock, MP2 and CCSD(T) (2 atoms): 10,510 s on 32 vCPUs (AMD EPYC).", "a search of the pair's configurations, in all-electron Hartree–Fock in PySCF (2 atoms): 2,898 s on 32 vCPUs (AMD EPYC).", "all-electron runs of a free atom in PySCF, from each high-spin filling of its s and d orbitals: r²SCAN, LDA, PBE0, ωB97M-V, Hartree–Fock, MP2 and CCSD(T) (1 atoms): 756 s on 16 vCPUs (AMD EPYC).", "all-electron r²SCAN single points without spin in PySCF, of the pair and its atoms (2 atoms): 501 s on 16 vCPUs (Intel Xeon)."]}